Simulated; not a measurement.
{"formula": "La5MgZn4", "space_group": "P4/mmm", "property": "electron–phonon coupling and superconductivity", "method": {"name": "An attempt at harmonic phonons and their coupling to the electrons by linear response in r²SCAN, without spin–orbit coupling, and then at the isotropic Eliashberg equations, with an assumed μ* of 0.13, the conventional value (arXiv:cond-mat/9604124), which we take at the phonons' root mean square energy", "program": "dft", "known_error": "In our tests, several metals that have been made had an imaginary phonon in PBEsol, and of the 48 that didn't, three had one in r²SCAN."}, "notes": ["The DFT code relaxed the crystal again in r²SCAN, where its volume is the same. Linear response gave its harmonic phonons and their coupling to the electrons, on a mesh that stands for a supercell 11 Å wide. The electrons' smearing of 0.4 eV, with which the phonons were calculated, can hide a weak charge-density wave. For the sums over the Fermi surface, the phonons and their coupling were interpolated onto a much denser mesh.", "Spin fluctuations are left out, and if they are strong here they would lower the transition, or remove it."], "caution": "Some of these results are doubtful; see the notes after them.", "structure": {"cell": {"a": 3.779, "c": 19.188}, "sites": [["La", "1a", 0, 0, 0], ["La", "2g", 0, 0, 0.1944], ["La", "2g", 0, 0, 0.3837], ["Mg", "1d", 0.5, 0.5, 0.5], ["Zn", "2h", 0.5, 0.5, 0.0972], ["Zn", "2h", 0.5, 0.5, 0.2925]], "relaxed_in": "r²SCAN", "starting_structure": "a calculated one from the Alexandria database"}, "values": {"electron_phonon_coupling_lambda": null, "superconducting_temperature_K": null}, "ground_state": {"method": "r²SCAN", "program": "dft", "energy_above_hull_meV_per_atom": 0, "magnetic_order": "none"}, "notes_on_the_results": {"notes": ["No value is given. Its phonons are real at the calculated wavevectors but come out imaginary between them, as they do in a crystal that is nearly unstable, or on a mesh that is too coarse. One such is 2.1i meV, which may be a real instability or the interpolation's fault. There were 3 runs, in which the phonons' mesh, the k-points and the Fermi surface's mesh stood for supercells of the following widths. At 11, 34 and 91 Å, some phonons came out imaginary between the calculated wavevectors, and λ was 0.82. At 15, 30 and 121 Å, a calculated phonon was imaginary, at 0.8i meV. At 15, 45 and 121 Å, some phonons came out imaginary between the calculated wavevectors. No larger mesh was tried, by our limits on a calculation's memory and time. The last run that gave numbers is the one at 11, 34 and 91 Å.", "The run's numbers follow all the same. They may be far off.", "Coupling: λ = 0.82, with 0.87 states per eV per atom at r²SCAN's Fermi level. The density of states is averaged over much less than 0.1 eV, and a mean over that range differs from it. The phonons that couple have a logarithmic mean of 7.8 meV and a root mean square of 10.2 meV, so λ⟨ω²⟩ = 85 meV². That product goes inversely as the mass of the atoms that move, so it weighs light atoms most, and compares the strength of scattering only between crystals of like masses. The highest phonon is 25.0 meV.", "Phonons under 8.1 meV give half of λ. By wavevector, the 40% of the zone that couples most strongly gives half. The three lowest of the 30 branches give 29%. By the atoms that move, La gives 0.44, Mg gives 0.03 and Zn gives 0.34.", "Transition: the isotropic Eliashberg equations give 3.3 K with an assumed repulsion of μ* = 0.13 at the phonons' root mean square energy, 4.3 K with 0.10 and 2.5 K with 0.16. McMillan's formula gives 3.6 K, and Allen and Dynes's 3.8 K.", "The anisotropic equations, which let the gap vary over the Fermi surface as it can in a clean crystal, and follow the density of states away from the Fermi level, give 3.5 K. At a quarter of that temperature, the middle 90% of the states at the Fermi level have gaps of 0.43 to 0.66 meV, a spread of 42% of their mean.", "The coupling makes the electrons 1 + λ = 1.82 times as heavy, and with that their heat capacity over the temperature is γ = 37.24 mJ/(mol K²) per formula unit. The bands alone give a plasma energy of E = 3.5 eV and a Fermi speed of v = 0.39 × 10⁶ m/s, in the mean over directions. Without defects, the London penetration depth is then ħc√(1 + λ)/E = 76 nm. Mitrović's fit gives a superconducting gap of Δ = 0.53 meV for the isotropic transition, and so a coherence length of ħv/(πΔ(1 + λ)) = 83.9 nm.", "With an eighth of the points on the mesh for the Fermi surface, λ comes out within 1%, and the transition within 0.1 K. The full mesh's density of states is within 3% of the converged one. These numbers are from the run at 11, 34 and 91 Å. At q = (0, 0, 0.5), q = (0.5, 0, 0.5) and q = (0.5, 0.5, 0.5) in the reciprocal axes of the cell that is given, where a distortion would double the primitive cell, the phonons are merely interpolated, so an instability there could be missed. The usual correction of the interpolated phonons, from a finer mesh of k-points, couldn't be had, so they are interpolated plainly, which can put λ a fifth or more off."]}, "run_times": {"this_property": ["r²SCAN single point, 2 runs (10 atoms): 10 s (36 k-points) and 25 s (324 k-points) on 4 vCPUs (Intel Xeon).", "r²SCAN relaxation (10 atoms, 144 k-points, 2 steps): 10 s on 16 vCPUs (Intel Xeon).", "r²SCAN DFPT electron–phonon coupling with its ground state, Boltzmann resistivity and Eliashberg equations (10 atoms, 243 k-points, 9-point q-mesh, 4,608-point fine k- and q-mesh): 27 min on 60 vCPUs (AMD EPYC).", "r²SCAN DFPT electron–phonon coupling with its ground state, Boltzmann resistivity and Eliashberg equations, completed despite an imaginary phonon, 2 runs (10 atoms, 16-point q-mesh, 8,192-point fine k- and q-mesh): 41 min (128 k-points) and 43 min (432 k-points) on 60 vCPUs (Intel Xeon).", "Together these used 111 vCPU-hours."]}}